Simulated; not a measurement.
{"formula": "Na2BaMg(PO4)2", "space_group": "P-3", "property": "lattice thermal conductivity", "of": {"temperature_K": 600}, "method": {"name": "the phonons' Boltzmann equation with three-phonon, four-phonon and isotope scattering, and wave-like tunnelling between branches, on forces from r²SCAN", "program": "The DFT code, phono3py 4.13 and FourPhonon 1.3, with our own scripts for the force constants", "known_error": "In our tests near 300 K, some in PBEsol, crystals that were too anharmonic for this method or had imaginary modes came out at 0.3 to 4 times the measured value."}, "notes": ["An element's sites are numbered in the order in which the structure lists them.", "Wavevectors q are in the reciprocal axes of the conventional cell.", "The remaining notes are on the crystal's structure and ground state.", "The gap in r²SCAN is typically 20 to 30% too narrow, by our tests."], "caution": "Some of these results are doubtful; see the notes after them.", "structure": {"cell": {"a": 5.299, "c": 6.966}, "sites": [["Na", "2d", "1/3", "2/3", 0.3203], ["Ba", "1a", 0, 0, 0], ["Mg", "1b", 0, 0, 0.5], ["P", "2d", "1/3", "2/3", 0.7563], ["O", "2d", "1/3", "2/3", 0.9754], ["O", "6g", 0.1282, 0.3565, 0.678]], "relaxed_in": "r²SCAN", "starting_structure": "a measured one from the Crystallography Open Database"}, "values": {"conductivity_W_per_m_K": null}, "ground_state": {"method": "r²SCAN", "program": "dft", "energy_above_hull_meV_per_atom": 0, "magnetic_order": "none"}, "notes_on_the_results": {"notes": ["The conductivity isn't settled, since at 600 K the calculated widths of its phonons are on average 8.4% of their frequencies, and we trust this perturbation theory only up to 8%. Without four-phonon scattering, whose calculated rates are unsure once they are so high, the mean width would be 4.8%. The fitted force constants give no imaginary phonon.", "The solution itself came to 1.24 W/(m K), as a mean over directions. That and the figures below may be far off, and count as no values. In our tests, crystals that were too anharmonic mostly came out at 0.4 to 0.9 times their measured conductivities, but CuI at 4 times. The force constants were fitted to the forces in 100 randomly displaced supercells, with Born charges found by perturbation theory with r²SCAN.", "By direction, the solution came to 1.31 W/(m K) in the plane of a and b, and 1.11 along c.", "The heat capacity is 3.03 MJ/(m³ K). In displacements as large as classical thermal motion's, the cubic forces are 20% of the harmonic ones. The strongest bonds set that figure, which says little of a loosely held atom. Over all the modes, most of which carry little heat, the phonons' widths are on average 8.4% of their frequencies, and would be 4.8% without four-phonon scattering. Four-phonon collisions make 34% of the scattering of those that carry the heat.", "Half of the heat is carried by phonons below 79 cm⁻¹, and nine tenths below 364, in a spectrum that reaches 1147 and whose widest gap runs from 597 to 964. Half is carried by free paths of over 1.5 nm, in modes that hold 1.7% of the heat capacity. Half is carried by phonons that are faster than 2.5 km/s, and half by those that live longer than 0.72 ps. These medians follow whichever modes still carry the heat, so more scattering can raise them.", "By frequency, in steps of 100 cm⁻¹ from zero, the shares of the heat are 56, 23, 7, 6, 2 and 2%, with 4% above 600. By branch, counted from the lowest at each wavevector, the first 6 carry 16, 19, 22, 6, 4 and 2%, and the other 36 together 32%.", "These are the 8 modes with the largest shares of the heat on this mesh of 567 wavevectors, each with its number of equivalent wavevectors, its frequency, speed and lifetime, and their joint share: branch 2 at q = (1/9, 0, 0), ×6, 30 cm⁻¹, 3.5 km/s, 7.1 ps, 6.6%; branch 3 at q = (1/9, 0, 0), ×6, 51 cm⁻¹, 5.5 km/s, 2.7 ps, 6.1%; branch 1 at q = (1/9, 0, 0), ×6, 28 cm⁻¹, 3.1 km/s, 7.0 ps, 5.1%; branch 3 at q = (1/9, 0, 1/7), ×6, 61 cm⁻¹, 4.4 km/s, 2.3 ps, 2.8%; branch 3 at q = (0, 0, 1/7), ×2, 40 cm⁻¹, 5.8 km/s, 3.3 ps, 2.5%; branch 3 at q = (0, 1/9, 1/7), ×6, 62 cm⁻¹, 4.4 km/s, 1.8 ps, 2.2%; branch 1 at q = (0, 1/9, 1/7), ×6, 34 cm⁻¹, 2.7 km/s, 4.5 ps, 2.0%; branch 2 at q = (1/9, 1/9, 0), ×6, 50 cm⁻¹, 3.1 km/s, 3.4 ps, 1.8%. The modes nearest Γ also stand for the longer waves that the mesh misses, so their shares, and those of the lowest frequencies, depend on the mesh. The four-phonon rates are sampled at random, so the lifetime and share of a mode that is scattered mostly that way can be far off.", "It would be 34% higher without four-phonon scattering, the same with one isotope of each element, and the same by relaxation times. Tunnelling between modes gives 48% of it, or 0.59 W/(m K), which is left out of the shares of the heat above. Our own correction for the longest sound waves, which phono3py's mesh samples poorly, gives 7% of the conductivity. In grains of 100 nm, whose walls scatter every phonon, it is 1.19 W/(m K), or 96% as much. That includes 0.59 W/(m K) of tunnelling, which was calculated again with the walls' scattering added to the modes' widths. Of the heat in those grains, tunnelling aside, half is carried below 94 cm⁻¹ and nine tenths below 376, and the lowest three branches carry 54%. With tunnelling, the conductivity within such a grain is 1.26 W/(m K) along a, 1.26 along b and 1.07 along c. Tunnelling isn't calculated again for the mean values without four-phonon scattering and with one isotope of each element, but is held at 0.59 W/(m K).", "By the fitted force constants, the lowest optical mode at Γ is 93 cm⁻¹, moving the atoms mostly perpendicular to c, with 60% of its kinetic energy on Ba and 24% on O (16% on O1); and the lowest mode of the waves that double the cell, at A, is 37 cm⁻¹, moving the atoms mostly perpendicular to c, with 68% of its kinetic energy on Ba and 22% on O (21% on O2). Under 40 cm⁻¹ the fit can be off by tens of cm⁻¹, and can hide a weak instability. A mode can be low because its atoms are heavy, so these shares needn't show which atom is held most loosely.", "At 600 K its phonons are strongly damped. Heat then also shifts their frequencies, which is left out, and can change the value by a third or more.", "A separate calculation of its harmonic spectrum, by frozen waves, found no imaginary mode at its own wavevectors."]}, "run_times": {"this_property": ["Drawing of randomly displaced supercells: 2 s on 4 vCPUs (AMD EPYC).", "r²SCAN single point, 40 runs: from 13 s (56 atoms, 6 k-points) to 22 s (42 atoms, 12 k-points) on 4 vCPUs (AMD EPYC), summing to 11 min.", "r²SCAN single point, 64 runs: from 7 s (56 atoms, 2×2×2 k-mesh) to 14 s (70 atoms, 8 k-points) on 16 vCPUs (AMD EPYC), summing to 9.6 min.", "r²SCAN DFPT permittivity and Born charges with their ground state (14 atoms, 72 k-points, further k-points of its own for the field's response): 10 s on 16 vCPUs (AMD EPYC).", "phono3py and FourPhonon, phonon Boltzmann transport with three-phonon scattering and randomly sampled four-phonon processes, after a fit of force constants to given forces (14 atoms, 567 three-phonon q-points): 3.5 min on 16 vCPUs (AMD EPYC).", "Together these used 4.3 vCPU-hours."]}}